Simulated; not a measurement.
{"formula": "TlP5", "space_group": "Pmc2_1", "property": "Bader charges", "method": {"name": "r²SCAN, with Bader's analysis of the density", "program": "our DFT code", "known_error": "In our tests on over 100 crystals, our DFT code's and VASP's mean charges of an element differed by 0.01 e in the median, and by about 0.3 e at most, in perchlorates, where our DFT code's match a calculation with all the electrons."}, "notes": ["Sites are numbered by element in the order of the structure's list, and are given only where an element's atoms differ by 0.05 e or more.", "A Bader charge is not an oxidation state: in a salt it's usually smaller, and in an alloy it also counts how the atoms share the space.", "Our own script averages the atoms' charges, and gives any maximum of the density on a bond between two like atoms of a non-metal or metalloid to those atoms.", "The values leave out spin–orbit coupling.", "The remaining notes are on the crystal's structure and ground state.", "The gap in r²SCAN is typically 20 to 30% too narrow, by our tests."], "caution": "The crystal's structure or ground state is in some doubt; see the notes after the results.", "values": {"mean_charges_e": {"Tl": 0.54, "P": -0.11}, "charges_of_unlike_sites_e": {"P1": -0.09, "P2": -0.19, "P3": -0.09, "P4": -0.22, "P5": -0.08, "P6": -0.09, "P7": -0.08, "P8": -0.07}, "mean_basin_volumes_Å3": {"Tl": 31.5, "P": 22.2}}, "structure": {"cell": {"a": 6.507, "b": 7.106, "c": 12.334}, "sites": [["Tl", "2a", 0, 0.0247, 0], ["Tl", "2b", 0.5, 0.2223, 0.3412], ["P", "2a", 0, 0.3483, 0.8313], ["P", "2a", 0, 0.3521, 0.2992], ["P", "2a", 0, 0.3877, 0.1266], ["P", "2b", 0.5, 0.1805, 0.9817], ["P", "2b", 0.5, 0.352, 0.834], ["P", "2b", 0.5, 0.3851, 0.1125], ["P", "4c", 0.2499, 0.2248, 0.7329], ["P", "4c", 0.2466, 0.4107, 0.5833]], "relaxed_in": "r²SCAN", "starting_structure": "a measured one from the Crystallography Open Database"}, "ground_state": {"method": "r²SCAN", "program": "our DFT code", "energy_above_hull_meV_per_atom": 0, "magnetic_order": "none"}, "notes_on_the_results": {"notes": ["The remaining notes are on the crystal's structure and ground state.", "Its volume ends 5% larger than in the measured structure from which it began, which is beyond the usual error."]}, "run_times": {"this_property": ["Our DFT code, r²SCAN single point with Bader charges (24 atoms, 72 k-points): 25 s on 16 vCPUs (AMD EPYC)."]}}